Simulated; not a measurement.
{"formula": "Sr3CaIr2O9", "space_group": "P2_1/c", "property": "magnetic ordering temperature, exchange couplings and magnons", "method": {"name": "r²SCAN linear response, with a classical Monte Carlo", "program": "The DFT code and UppASD 6.0.2"}, "notes": ["These values belong to the calculated collinear order, which may well not be the real one, and another order would have others.", "The spins are turned slightly, with all the electrons free to relax, and the energy is mapped on E = −Σ J e·e over pairs of unit vectors, so a positive J favours parallel spins.", "The Curie–Weiss temperature is much rougher than an ordering temperature, and can have the wrong sign where couplings compete.", "A coupling's neighbours are the number of such pairs that an atom of its first site has, on average.", "An element's sites are numbered as they come in the structure.", "The values leave out spin–orbit coupling.", "The remaining notes are on the crystal's structure and ground state.", "Without a U, r²SCAN can turn an insulating oxide or halide with moments into a metal.", "The magnetic orders were compared without spin–orbit coupling, which is strong on Ir, and can change which is lowest.", "r²SCAN can give a metal moments that are too large, or that the real one lacks, and can choose the wrong order."], "caution": "Some of these results are doubtful; see the notes after them.", "values": {"curie_temperature_K": 247, "mean_field_temperature_K": 585, "curie_weiss_temperature_K": 584, "model_keeps_the_order": true, "magnon_bandwidth_meV": 300, "spin_wave_stiffness_meV_Å2": 154, "exchange_stiffness_pJ_per_m": 1.2, "mean_spins_with_what_they_induce_μB": {"Ir1": 2.01, "Ir2": 2.0}, "chief_couplings": [{"pair": "Ir1–Ir2", "distance_Å": 3.95, "neighbours": 3, "J_meV": 50.9}, {"pair": "Ir1–Ir2", "distance_Å": 6.93, "neighbours": 2, "J_meV": -1.5}, {"pair": "Ir1–Ir2", "distance_Å": 9.02, "neighbours": 18, "J_meV": {"from": -0.7, "to": -0.2}}]}, "structure": {"cell": {"a": 13.998, "b": 5.72, "c": 9.877, "beta": 89.95}, "sites": [["Sr", "4e", 0.0789, 0.034, 0.6686], ["Sr", "4e", 0.2521, 0.5342, 0.496], ["Sr", "4e", 0.4168, 0.0318, 0.3339], ["Ca", "2a", 0, 0, 0], ["Ca", "2b", 0.5, 0, 0], ["Ir", "4e", 0.1717, 0.5013, 0.8315], ["Ir", "4e", 0.3276, 0.0024, 0.665], ["O", "4e", 0.0712, 0.1971, 0.3986], ["O", "4e", 0.0947, 0.7308, 0.3744], ["O", "4e", 0.1147, 0.0125, 0.1559], ["O", "4e", 0.2255, 0.512, 0.0221], ["O", "4e", 0.2497, 0.2158, 0.7852], ["O", "4e", 0.2749, 0.7148, 0.7605], ["O", "4e", 0.3832, 0.2321, 0.0774], ["O", "4e", 0.4056, 0.6983, 0.0548], ["O", "4e", 0.4272, 0.0117, 0.799]], "relaxed_in": "r²SCAN", "starting_structure": "a measured one from the Crystallography Open Database"}, "ground_state": {"method": "r²SCAN", "program": "dft", "energy_above_hull_meV_per_atom": 6, "magnetic_order": "ferromagnetic", "kind_of_order_is_decided_in_this_method": false}, "notes_on_the_results": {"notes": ["An oxide or a halide without a gap is often a false metal, whose couplings can be far from the real crystal's.", "In this calculation it is a metal. The moments on O1 (0.15 μB), O2 (0.15 μB), O3 (0.15 μB), O4 (0.23 μB), O5 (0.23 μB), O6 (0.23 μB), O7 (0.16 μB), O8 (0.15 μB) and O9 (0.15 μB) count as induced, and not as spins. Induced moments are by Hirshfeld's partitioning.", "All of one atom's couplings add up to: Ir1 +150, Ir2 +153 meV. The model fades them out between 12 and 24 Å, and each sum is of the faded ones, though the chief couplings are given whole.", "In the model this order is stable against every small turn, so no spiral, canting or other order lies lower.", "The magnons are from linear spin-wave theory without anisotropy. Their stiffness is the geometric mean of three principal values that run from 30 to 350 meV Å². The higher magnons would be broadened by the electrons' spin flips.", "The response is on a k-mesh of 120 points, with a smearing of 0.1 eV.", "A metal's distant couplings converge slowly. In our test on 142 metals of up to 16 atoms, by the force theorem, a k-mesh 1.5 times as fine, with the couplings faded out by 36 Å, changed the mean-field temperature by a median 1%. It changed those stiffnesses and magnon speeds that we would give as values by a median 3%, and one in ten by over 14%, and it reversed the order's stability against small turns in 9 of the metals.", "The remaining notes are on the crystal's structure and ground state.", "The magnetic order is undecided, since the lowest states are too close to rank with confidence.", "By the formula's charges, its Ir has four 5d electrons, and in an octahedron spin–orbit coupling usually leaves such an ion with no moment (J = 0). So the real crystal may well have no moments on Ir, and no order of them. In our tests K₂OsBr₆ and Ba₂YIrO₆ kept their moments even with the coupling, though both are really non-magnetic (Warzanowski et al., doi:10.1103/PhysRevB.108.125120, 2023; and Hammerath et al., arXiv:1707.06027, 2017)."]}, "run_times": {"this_property": ["r²SCAN single point (60 atoms, 24 k-points, spin-polarised, light settings): 26 s on 16 vCPUs (AMD EPYC).", "r²SCAN single point with exchange couplings (60 atoms, 120 k-points, spin-polarised): 7.6 min on 60 vCPUs (Intel Xeon).", "UppASD, classical Heisenberg Monte Carlo temperature scan with the model's ground state and spin waves (8 spins and 2,376 couplings per cell, supercells of some thousands of spins): 6.8 min on 2 vCPUs (Intel Xeon).", "Together these used 7.9 vCPU-hours."]}}